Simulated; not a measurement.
{"formula": "Bi2NiTiO6", "space_group": "P2_1/c", "property": "effective masses", "method": {"name": "r²SCAN+U without spin–orbit coupling or phonons, as the bare bands' conductivity masses, averaged over each edge's carriers at 300 K", "program": "The DFT code and BoltzTraP2 26.3.1", "known_error": "We have no test on magnets, whose masses depend strongly on the functional and the U."}, "notes": ["A carrier's mass is the harmonic mean over directions.", "The distance to the next band is the least at one k-point, among the states within 0.1 eV of the edge.", "Spin–orbit coupling on its heavy atoms can change the masses markedly.", "The moments are held in their order, which a real crystal may have lost at 300 K. Another order, even of nearly the same energy, can halve or double a heavy mass.", "These masses can depend strongly on the U, and with the same U two codes differed by a quarter in one of our tests. Real carriers in such a crystal may hop as small polarons, which are left out.", "The remaining notes are on the crystal's structure and ground state.", "In our tests on oxides of divalent Mn or Ni, the gap in r²SCAN with a U was mostly too narrow, by up to 1.8 eV.", "With spin–orbit coupling a gap in r²SCAN+U is usually too narrow, so it needn't be nearer the real one than the gap without.", "r²SCAN+U can choose the wrong magnetic order, or give one to a crystal that really has none."], "caution": "The crystal's structure or ground state is in some doubt; see the notes after the results.", "structure": {"cell": {"a": 5.427, "b": 5.673, "c": 9.455, "beta": 124.51}, "sites": [["Bi", "4e", 0.2405, 0.0498, 0.7491], ["Ni", "2a", 0, 0, 0], ["Ti", "2d", 0.5, 0, 0.5], ["O", "4e", 0.1563, 0.1886, 0.4551], ["O", "4e", 0.2675, 0.7074, 0.4515], ["O", "4e", 0.3542, 0.0294, 0.2558]], "relaxed_in": "r²SCAN+U (U = 2.4 eV on Ni and 1.4 eV on Ti)", "starting_structure": "a calculated one from the Alexandria database"}, "values": {"electron_mass_mₑ": 1.0, "electron_masses_by_direction_mₑ": {"at 6° from c": 0.66, "along b": 1.2, "at 6° from the normal to the bc plane": 1.7}, "electron_density_of_states_mass_mₑ": 1.0, "effective_density_of_conduction_states_at_300_K_per_cm3": 2.6e+19, "distance_to_the_next_conduction_band_of_its_spin_eV": 0.06, "hole_mass_mₑ": 2.0, "hole_masses_by_direction_mₑ": {"at 16° from the normal to the ab plane": 1.6, "along b": 2.1, "at 16° from a": 2.8}, "hole_density_of_states_mass_mₑ": 3.3, "effective_density_of_valence_states_at_300_K_per_cm3": 1.5e+20, "distance_to_the_next_valence_band_of_its_spin_eV": 0.0}, "ground_state": {"method": "r²SCAN+U", "program": "dft", "energy_above_hull_meV_per_atom": 37, "magnetic_order": "antiferromagnetic"}, "notes_on_the_results": {"notes": ["The magnetic cell is twice as large as the crystal's primitive cell. That folds the bands, so the next band can be the same one, brought from another wavevector.", "The remaining notes are on the crystal's structure and ground state.", "The ground state's band edges weren't searched for again with spin–orbit coupling, so its gap with that may be too wide."]}, "run_times": {"this_property": ["r²SCAN+U single point with band energies, 9 runs (40 atoms, 96 k-points, spin-polarised): from 46 s (bands at 1 k-point) to 3.5 min (bands at 253 k-points) on 16 vCPUs (AMD EPYC), summing to 23 min.", "BoltzTraP2, band interpolation and Boltzmann transport (40 atoms, 24 bands, 599 irreducible k-points): 28 s on 4 vCPUs (AMD EPYC).", "Together these used 6.0 vCPU-hours."]}}